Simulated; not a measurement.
{"formula": "NaMn2CrCl8", "space_group": "P2/m", "property": "band gap", "method": {"name": "HSE06, without phonons or spin–orbit coupling", "program": "dft", "known_error": "In our tests on 44 magnetic insulators of 3d metals, HSE06 missed the measured gap, mostly an edge of absorption, by 0.7 eV on average, and was usually too wide."}, "notes": ["The least direct gap is taken within one spin.", "Coordinates of k are in the reciprocal axes of the conventional cell.", "The remaining notes are on the crystal's structure and ground state.", "r²SCAN+U can choose the wrong magnetic order, or give one to a crystal that really has none."], "structure": {"cell": {"a": 5.802, "b": 7.652, "c": 6.055, "beta": 90.74}, "sites": [["Na", "1a", 0, 0, 0], ["Mn", "2l", 0.5, 0.2479, 0.5], ["Cr", "1b", 0, 0.5, 0], ["Cl", "2m", 0.2812, 0, 0.6588], ["Cl", "2n", 0.2565, 0.5, 0.6826], ["Cl", "4o", 0.2271, 0.2799, 0.168]], "relaxed_in": "r²SCAN+U (U = 1.7 eV on Mn and 1 eV on Cr)", "starting_structure": "a calculated one from the Alexandria database"}, "values": {"band_gap_eV": 2.4, "gap_type": "indirect", "valence_top_at": "Γ", "conduction_bottom_at": "zone-boundary point k = (0.5, 0, −0.5)", "least_direct_gap_eV": 2.46, "least_direct_gap_at": "zone-boundary point k = (0.5, 0, −0.5)", "sizes_of_the_largest_moments_within_atomic_spheres_μB": {"Mn": 4.47, "Cr": 2.84}}, "ground_state": {"method": "r²SCAN+U", "program": "dft", "energy_above_hull_meV_per_atom": 57, "band_gap_eV": 1.45, "magnetic_order": "ferromagnetic"}, "notes_on_the_results": {"notes": ["Both edges belong to the majority spin."]}, "run_times": {"this_property": ["HSE06 single point with band energies (12 atoms, 36 k-points, bands at 7 k-points, spin-polarised): 49 s on 16 vCPUs (Intel Xeon)."]}}